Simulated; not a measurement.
{"formula": "Hg2AsBr", "space_group": "Pmma", "property": "spin–orbit splittings at the band edges", "method": {"name": "r²SCAN with spin–orbit coupling", "program": "dft", "known_error": "In our tests on 11 semiconductors with no atom heavier than tellurium, r²SCAN's split-off energies were typically 5% under the measured ones (in Carrier and Wei, arXiv:cond-mat/0403409), while its gaps are usually too narrow, and its spin splittings have had only one test against measurement (Sakano et al., arXiv:1205.3005)."}, "notes": ["The bands, and so the gap, were made self-consistent with spin–orbit coupling, with no atom moved.", "The crystal has an inversion, which with time reversal keeps every level twofold, so no band's spins are split.", "The remaining notes are on the crystal's structure and ground state.", "Without spin–orbit coupling, a narrow gap in r²SCAN+rVV10 of a compound of Sb, Te, Hg or Tl can be too wide as well as too narrow."], "values": {"r²SCAN_gap_without_the_coupling_eV": 0.64, "r²SCAN_gap_with_the_coupling_eV": 0.71, "valence_top_at": "Γ", "conduction_bottom_at": "Γ", "valence_spin_splitting_meV": 0, "valence_spin_splitting_coefficient_α_eV_Å": 0, "conduction_spin_splitting_meV": 0, "conduction_spin_splitting_coefficient_α_eV_Å": 0}, "structure": {"cell": {"a": 7.231, "b": 4.727, "c": 6.988}, "sites": [["Hg", "2a", 0, 0, 0], ["Hg", "2f", 0.25, 0.5, 0.3814], ["As", "2e", 0.25, 0, 0.2486], ["Br", "2f", 0.25, 0.5, 0.7755]], "relaxed_in": "r²SCAN+rVV10", "starting_structure": "a calculated one from the Alexandria database"}, "ground_state": {"method": "r²SCAN+rVV10", "program": "dft", "energy_above_hull_meV_per_atom": 26, "magnetic_order": "none"}, "notes_on_the_results": {"notes": ["Without the coupling, neither edge is a threefold level that lies clear of the other bands, so no split-off energy is given."]}, "run_times": {"this_property": ["r²SCAN single point, 2 runs (8 atoms): 5 s (48 k-points) and 7 s (160 k-points) on 4 vCPUs (AMD EPYC).", "r²SCAN single point with band energies (8 atoms, 90 k-points, bands at 116 k-points): 11 s on 16 vCPUs (Intel Xeon).", "r²SCAN single point with band energies (8 atoms, 90 k-points, bands at 4 k-points): 8 s on 4 vCPUs (AMD EPYC).", "r²SCAN+SOC single point with band energies (8 atoms, 72 k-points, with a search for the band edges over many further k-points): 15 s on 16 vCPUs (Intel Xeon).", "Together these used 8.3 vCPU-minutes."]}}